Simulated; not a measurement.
{"formula": "OsSe2Br12", "space_group": "C2/m", "property": "magnetic ground state among collinear orders", "method": {"name": "r²SCAN+rVV10", "program": "dft", "known_error": "On insulators without a U in our tests, it told rightly whether a magnet has a net moment or is an antiferromagnet in 124 of 135, missed measured ordered moments by 0.4 μB on average, and gave an order to 9 of 22 that really have none. Its competing phases and elements may have used any of our builds. Put on one zero, their energies agreed within 0.13 meV per atom in nine of ten, but about one magnetic run in fifty ended in another state."}, "notes": ["The moments are spins alone, and a site's is that within a sphere whose radius is about 0.4 of its atom's shortest bond. That holds only a third to three quarters of a 4d or 5d ion's spin.", "A label such as Br1 counts that element's sites, in the structure's order.", "The values with spin–orbit coupling rest on a further run, with no atom moved and the spins started along c. All the others leave it out.", "Without a U, the gap in r²SCAN+rVV10 of a compound with moments on an open d shell can be several times too narrow.", "The magnetic orders were compared without spin–orbit coupling, which is strong on Os, and can change which is lowest."], "caution": "Some of these results are doubtful; see the notes after them.", "structure": {"cell": {"a": 14.012, "b": 11.118, "c": 6.427, "beta": 114.08}, "sites": [["Os", "2a", 0, 0, 0], ["Se", "4i", 0.2837, 0, 0.2804], ["Br", "4i", 0.1213, 0, 0.8074], ["Br", "4i", 0.3597, 0, 0.6851], ["Br", "8j", 0.1095, 0.1572, 0.2643], ["Br", "8j", 0.1246, 0.3373, 0.7915]], "relaxed_in": "r²SCAN+rVV10", "starting_structure": "a calculated one from the Materials Project"}, "values": {"magnetic_order": "antiferromagnetic", "kind_of_order_is_decided_in_this_method": true, "net_moment_μB_per_formula_unit": 0.0, "site_moments_μB": {"Os": [1.22, -1.22], "Br1": [0.05, -0.05], "Br3": [0.05, -0.05]}, "with_spin_orbit": {"sizes_of_spin_moments_μB": {"Os": 1.1}}, "without_it_on_the_same_k_points": {"sizes_of_spin_moments_μB": {"Os": 1.22}}, "list_of_orders": [{"order": "the ground state's order (spins opposed in all of the Os–Os pairs at 6.43 Å and none at 8.94 Å)", "energy_meV_per_magnetic_atom": -2.6}, {"order": "spins opposed in all of the Os–Os pairs at 6.43 Å and half at 8.94 Å", "energy_meV_per_magnetic_atom": -0.7}, {"order": "parallel spins", "energy_meV_per_magnetic_atom": 0}, {"order": "spins opposed in all of the Os–Os pairs at 6.43 Å and all at 8.94 Å", "energy_meV_per_magnetic_atom": 1.4}]}, "ground_state": {"method": "r²SCAN+rVV10", "program": "dft", "energy_above_hull_meV_per_atom": 2}, "notes_on_the_results": {"notes": ["By their coarse meshes of k-points, the list's energies can be several meV off.", "Spins are opposed in all of the Os–Os pairs at 6.43 Å and in none at 8.94 Å. The spins form alternating (001) layers, 5.9 Å apart. With its spins parallel, the net moment is 2.00 μB per formula unit, which counts the spin outside the spheres too.", "This is the lowest state found from seven collinear starts. The list's distances and energies, per Os, are from rougher runs with fewer k-points, on the structure relaxed from parallel spins. With the two compared states relaxed and with the full k-points, this state lies 2.7 meV per Os below parallel spins. The list leaves out further states, from +2.0 up."]}}